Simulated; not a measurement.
{"formula": "Fr3Rb2(O2)4", "space_group": "C2/m", "property": "orbital make-up of the electronic states", "method": {"name": "r²SCAN+rVV10, with Löwdin's projections of the states", "program": "our DFT code", "known_error": "In our tests on 61 crystals, our DFT code and VASP agreed within 0.05 eV on a centre and 1 point on a share nine times in ten, but another choice of orbitals often changes a share by 10 to 60% of itself, and typically moves a centre by 0.1 eV, or by 0.3 for an early metal's d and 0.7 for a metal's p."}, "notes": ["Our DFT code projects the states on free atoms' orbitals, made orthogonal by Löwdin's method, and our own script averages over energy, so counts and shares are approximate.", "A shell's centre is the mean energy of the middle 80% of its filled states, over all its element's atoms, and its marks are the means around their 10% and 90% points. Its count includes its share of the bonds, so a formally empty shell has one too.", "What a shell has below the lowest energy that is counted, as in the 2s bands of N, O and F, is left out, so its count can be short.", "Energies are from the Fermi level, and states are counted down to −12 eV, or −17 for Rb 4p. A shell may have gaps between its marks, so its centre is a mean and needn't be a level. Weight in a distant band can pull a mark far out, and the centre too.", "Densities of states are of both spins, and are converged to about 5%, except beside narrow peaks and in dips. Those at the Fermi level are averaged over about 0.1 eV, so beside a steep edge they take in its tail.", "The empty d shells of Fr and Rb aren't projected on, though those of Ca, Sr and Ba are. So the other atoms' figures take in part of that weight, and can read up to about a fifth higher than they would beside one of those three.", "The rest of the states lies in shells that aren't named, such as most elements' outer s, or in no orbital, as between the atoms. Most metals' empty p shells aren't projected on, so their neighbours' counts and shares take in part of that weight.", "These states are calculated without spin–orbit coupling, which would split Rb 4p.", "The remaining notes are on the crystal's structure and ground state.", "Nearly all the compounds of Fr from which the hull is built are copies of like elements' compounds, so a missing competing phase is likelier than usual.", "r²SCAN+rVV10 can give a metal moments that are too large, or that the real one lacks, and can choose the wrong order."], "caution": "The crystal's structure or ground state is in some doubt; see the notes after the results.", "values": {"filled_shells": {"Rb 4p": {"electrons_per_atom": 6.0, "centre_eV": -11.04, "lower_mark_eV": -11.5, "upper_mark_eV": -10.4}, "O 2p": {"electrons_per_atom": 4.4, "centre_eV": -4.12, "lower_mark_eV": -7.4, "upper_mark_eV": -0.5}}, "states_at_the_fermi_level_per_eV_per_atom": 0.62, "mean_states_per_eV_per_atom_in_ranges_from_the_fermi_level": {"−1.5 to 0 eV": 0.56, "−0.3 to 0 eV": 0.36, "0 to 0.3 eV": 0.27, "0 to 1.5 eV": 0.15}, "shares_at_the_fermi_level_percent": {"O 2p": 94, "the rest": 6}, "states_at_the_fermi_level_per_eV_per_atom_of_its_element": {"O 2p": 0.94}}, "structure": {"cell": {"a": 11.198, "b": 9.498, "c": 8.116, "beta": 132.05}, "sites": [["Fr", "2a", 0, 0, 0], ["Fr", "4h", 0, 0.2684, 0.5], ["Rb", "4i", 0.3363, 0, 0.9605], ["O", "4i", 0.1756, 0, 0.5079], ["O", "4i", 0.3264, 0, 0.5907], ["O", "8j", 0.1947, 0.2151, 0]], "relaxed_in": "r²SCAN+rVV10", "starting_structure": "a guess, made by putting other elements into another crystal's structure, with its cell estimated from like compounds, by learned potentials and a fit to DFT's volumes"}, "ground_state": {"method": "r²SCAN+rVV10", "program": "our DFT code", "energy_above_hull_meV_per_atom": 44, "magnetic_order": "ferromagnetic", "kind_of_order_is_decided_in_this_method": false}, "notes_on_the_results": {"notes": ["Within 1.5 eV of the Fermi level the density of states, per eV and atom and averaged over about 0.1 eV, is highest (1.13) at −0.55 eV. It stays above half of that from −0.78 to −0.38 eV. Within 1.5 eV of the Fermi level it is lowest (0.000) at the upper end of that range.", "The remaining notes are on the crystal's structure and ground state.", "The magnetic order is undecided, since the lowest states are too close to rank with confidence.", "The crystal's O₂ or O₃ groups have unpaired electrons, which r²SCAN+rVV10 spreads into a band. The superoxides of K, Rb and Cs are really insulators (Kováčik et al., 2012, arXiv:1206.1423), and this crystal may well be one too."]}, "run_times": {"this_property": ["Our DFT code, r²SCAN+rVV10 single point with density of states (13 atoms, 6×6×6 k-mesh, 11×11×11 k-mesh for the density of states, spin-polarised): 5.0 min on 16 vCPUs (Intel Xeon)."]}}